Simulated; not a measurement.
{"formula": "Y3Mg3PdCuGa", "space_group": "P-6", "property": "optical response and colour of a metal", "method": {"name": "r²SCAN", "program": "dft", "known_error": "In our tests on 21 metals, its reflectance near 633 nm missed the measured one by 4 percentage points in the median, but by 19 to 28 in copper, TiN and AuAl₂, and in an earlier test by 38 in VN."}, "notes": ["The spectrum is that of independent particles, without local fields or spin–orbit coupling. The free electrons' damping isn't calculated, but taken as 0.1 eV. The transitions between bands are smeared by 0.1 eV, and their lifetimes, which would smooth peaks and dips, are left out.", "A reflectance is a flat surface's at normal incidence, and the colour is that of its mirror reflection in daylight. They and ε are means over polarisations. The film is free-standing and has that mean ε, and the sunlight is AM1.5G. The sphere is far smaller than the wavelength, and a value for a range is a mean over photon energy. The dip is the lowest clear local minimum from 390 to 750 nm, and its place is only rough.", "The lowest plasmon is taken as the first energy at which ε₁ rises through zero with an ε₂ under 2, or under 5 if that zero is sharp. The strongest peak of energy loss can lie far higher. Over 8 eV ε₁ often grazes zero, so the plasmon can be many eV wide, and another zero could have counted. Its energy hasn't been tested against measurement."], "values": {"unscreened_plasma_energy_of_free_electrons_eV": 3.61, "least_unscreened_plasma_energy_over_polarisations_eV": 2.74, "polarisation_of_plasmon_and_onset": "along c", "lowest_plasmon_eV": 12.26, "interband_onset_eV": null, "reflectance_percent": {"450 nm": 59, "550 nm": 67, "633 nm": 57, "650 nm": 57}, "permittivity_at_633_nm": {"ε1": -3.3, "ε2": 20}, "dip_in_reflectance": {"wavelength_nm": 650, "reflectance_percent": 57}, "interband_ε2": {"0.5 eV": 57, "0.75 eV": 55, "1 eV": 28, "1.25 eV": 25, "1.5 eV": 24, "2 eV": 22, "3 eV": 8.2, "5 eV": 6.8}, "plasmonic_quality_−ε1/ε2_at_633_nm": 0.16, "colour_CIELAB": {"L*": 84, "a*": -6, "b*": 5, "C*": 8}, "sunlight_absorbed_by_an_opaque_piece_percent": 37, "daylight_through_a_10_nm_film_percent": 25, "width_of_hyperbolic_range_eV": 0.0, "absorption_of_a_small_sphere_in_water_um2_per_um3": {"400 to 700 nm": 22, "700 to 1350 nm": 5.6}, "mean_interband_ε2_from_800_to_2500_nm": 36}, "structure": {"cell": {"a": 7.582, "c": 3.96}, "sites": [["Y", "3j", 0.3217, 0.0734, 0], ["Mg", "3k", 0.0902, 0.6623, 0.5], ["Pd", "1b", 0, 0, 0.5], ["Cu", "1c", "1/3", "2/3", 0], ["Ga", "1f", "2/3", "1/3", 0.5]], "relaxed_in": "r²SCAN", "starting_structure": "a calculated one from the Open Quantum Materials Database"}, "ground_state": {"method": "r²SCAN", "program": "dft", "energy_above_hull_meV_per_atom": 20, "magnetic_order": "none"}, "notes_on_the_results": {"notes": ["The free electrons' plasma energy is 3.61 eV (2.7 across c and 4.9 along c). The plasmon is given for light polarised along c, where the crystal conducts best. That polarisation's ε₁ first rises through zero at 4.59 eV, but with an ε₂ of 4.8 that is too damped to count as a plasmon. With such a loss a zero counts only if its width is under a fifth of its energy, and this one's width is 1.36 eV. The lowest zero that is sharp, or has little loss, is the plasmon at 12.26 eV.", "Up to 8 eV, the mean ε₂ of the transitions between bands has a local peak of 6.8 at 5.0 eV. For light polarised along c, the ε₂ of the transitions between bands is already over 1 at 0.3 eV, the lowest energy that is looked at, so no onset is given. A clear window, in which it stays under 1 just above the plasmon, is looked for only where the plasmon lies under 5 eV.", "At 633 nm, depending on the polarisation, it reflects 58% across c and 54% along c, a contrast of 4 points.", "Between 0.5 and 5 eV, a small sphere of it in water absorbs with its most prominent peak at 3.76 eV, where its cross-section for each volume is 73 μm² per μm³ and ε is −1.8 + 4.8i for the polarisation that absorbs most. The sphere's plasmon needs ε₁ near −3.5 and a small ε₂.", "From 4.59 eV to 5.02 eV, ε₁ is negative for one polarisation and positive for another, and that is the widest of several such stretches. But to count as hyperbolic it has to be larger in size than ε₂ in both, and no such range is 0.05 eV wide. Within that stretch it comes nearest at 4.84 eV, where ε is −1.4 + 6.7i across c and 0.53 + 6.2i along c."]}, "run_times": {"this_property": ["r²SCAN single point with independent-particle optics (9 atoms, 396 k-points, 135 bands, k·p interpolation between the k-points): 1.8 min on 4 vCPUs (AMD EPYC)."]}}